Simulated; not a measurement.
{"formula": "HfTi2Ru3", "space_group": "P4/mmm", "property": "plasma frequency and Fermi velocity", "method": {"name": "r²SCAN", "program": "The DFT code and BoltzTraP2 26.3.1", "known_error": "In our tests on 28 metals, its plasma frequencies missed the measured ones by 13% in the median and were mostly too high, most of all in the magnets Fe and FeSn, at 1.7 and 2.6 times the measured."}, "notes": ["BoltzTraP2 interpolated the bands from 528 irreducible k-points. The sums over the Fermi surface are at 300 K, without spin–orbit coupling. The plasma frequency is Drude's, unscreened. All electrons are taken to have one mean free path λ, which isn't calculated. Correlations that make electrons heavier are left out."], "values": {"plasma_frequency_eV": 4.39, "rms_fermi_velocity_1e5_m_per_s": 7.23, "resistivity_times_mean_free_path_1e-16_ohm_m2": 18.8, "lowest_plasma_frequency_eV": 4.36, "highest_plasma_frequency_eV": 4.44, "resistivity_times_mean_free_path_along_best_axis_1e-16_ohm_m2": 17.9, "resistivity_times_mean_free_path_along_worst_axis_1e-16_ohm_m2": 19.3}, "structure": {"cell": {"a": 3.123, "c": 9.375}, "sites": [["Hf", "1a", 0, 0, 0], ["Ti", "2g", 0, 0, 0.3381], ["Ru", "1d", 0.5, 0.5, 0.5], ["Ru", "2h", 0.5, 0.5, 0.177]], "relaxed_in": "r²SCAN", "starting_structure": "a calculated one from the Alexandria database"}, "ground_state": {"method": "r²SCAN", "program": "dft", "energy_above_hull_meV_per_atom": 27, "magnetic_order": "none"}, "notes_on_the_results": {"notes": ["The plasma frequency is 4.36 eV in the ab plane and 4.44 along c, with a root mean square of 4.39. On their own k-mesh, these sums have 0.21 states per eV and atom at the Fermi level.", "The resistivity times λ is 19.3 × 10⁻¹⁶ Ω m² in the ab plane and 17.9 along c, with a harmonic mean of 18.8."]}, "run_times": {"this_property": ["r²SCAN single point with band energies, 4 runs (6 atoms, 486 k-points): from 7 s (bands at 90 k-points) to 24 s (bands at 320 k-points) on 4 vCPUs (AMD EPYC), summing to 65 s.", "r²SCAN single point with band energies (6 atoms, 486 k-points, bands at 528 k-points): 10 s on 16 vCPUs (AMD EPYC).", "BoltzTraP2, band interpolation and Boltzmann transport, 3 runs (6 atoms): from 13 s (6 bands, 90 irreducible k-points) to 13 s (7 bands, 528 irreducible k-points) on 4 vCPUs (AMD EPYC), summing to 39 s.", "Together these used 9.6 vCPU-minutes."]}}